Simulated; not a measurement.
{"formula": "ZrPt3Zn2", "space_group": "P-3m1", "property": "relaxed structure and formation energy", "method": {"name": "r²SCAN", "program": "our DFT code", "known_error": "On alloys and other crystals with few anions or none in our tests, it missed measured formation enthalpies by 0.05 eV per atom and volumes by 1.5% on average. Its competing phases and elements may have used any of our builds. Put on one zero, their energies agreed within 0.13 meV per atom in nine of ten, but about one magnetic run in fifty ended in another state."}, "notes": ["A learned potential took the relaxation's first steps, and DFT finished it. No distortion of lower symmetry was looked for, except any that an order of spins or orbitals brings, so the crystal may be unstable against one.", "The values with spin–orbit coupling rest on a further run, with no atom moved. All the others leave it out. In our tests on six compounds, our DFT code and VASP differed by 0.01 eV per atom on average in the coupling's effect on the formation energy.", "The hull is built from a list of measured and predicted phases of these elements, in the same method. Most of those were relaxed by a learned potential and then loosely by DFT, which in a few left the potential's cell as it was.", "In our tests the cohesive energies of 22 transition metals missed by 0.4 eV per atom on average, and a compound carries its elements' errors in proportion.", "The states at the Fermi level are averaged over about 0.1 eV.", "A label such as Pt1 counts that element's sites, in the structure's order.", "The formation energy is relative to ω-Zr (lower in r²SCAN than its usual form), fcc Pt and hcp Zn.", "Our list of phases has no other structure of this formula, so none was compared."], "values": {"formation_energy_eV_per_atom": -0.785, "energy_above_hull_meV_per_atom": 78, "cohesive_energy_eV_per_atom": 5.06, "band_gap_eV": 0.0, "states_at_fermi_level_per_eV_per_atom": 0.33, "unenhanced_sommerfeld_coefficient_mJ_per_K2_per_mol_of_atoms": 0.79, "density_g_per_cm3": 14.07, "volume_Å3_per_atom": 15.88, "magnetic_order": "none", "formation_energy_with_spin_orbit_eV_per_atom": -0.754, "band_gap_with_spin_orbit_eV": 0.0, "states_at_fermi_level_with_spin_orbit_per_eV_per_atom": 0.34, "dimensions_of_bonding": 3, "is_polar": false, "nearest_neighbours_Å": {"Pt–Zn": 2.5, "Zr–Pt": 2.77}, "neighbours": {"Zr": "8 Pt at 2.77 to 2.84 Å and 6 Zn (3 at 3.13 and 3 at 3.24 Å)", "Pt1": "5 Zn (1 at 2.50, 3 at 2.61 and 1 at 3.23 Å), 3 Zr at 2.81 Å and 3 Pt at 3.01 Å", "Pt2": "7 Zn (3 at 2.67, 3 at 2.72 and 1 at 2.74 Å), 1 Zr at 2.84 Å and 6 Pt (3 at 3.01 and 3 at 3.07 Å)", "Pt3": "4 Zn (3 at 2.64 and 1 at 3.10 Å), 4 Zr (1 at 2.77 and 3 at 2.83 Å) and 3 Pt at 2.94 Å", "Zn1": "8 Pt (6 at 2.64 and 2 at 3.23 Å) and 6 Zr at 3.24 Å", "Zn2": "8 Pt (2 at 2.50 and 6 at 2.67 Å) [cube]", "Zn3": "8 Pt (7 at 2.61 to 2.74 and 1 at 3.10 Å) and 3 Zr at 3.13 Å"}, "shortest_distances_of_other_pairs_Å": {"Zn–Zn": 3.15}, "lowest_mixture_of_other_formulas": [{"formula": "ZrPt2Zn", "space_group": "Pmmn", "share_of_atoms": 0.667, "formation_energy_eV_per_atom": -0.978, "structure_is_from": "OQMD"}, {"formula": "PtZn", "space_group": "P4/mmm", "share_of_atoms": 0.333, "formation_energy_eV_per_atom": -0.632, "structure_is_from": "the Materials Project"}], "energy_above_that_mixture_meV_per_atom": 78}, "structure": {"cell": {"a": 4.383, "c": 11.453}, "sites": [["Zr", "2d", "1/3", "2/3", 0.1765], ["Pt", "2c", 0, 0, 0.2821], ["Pt", "2d", "1/3", "2/3", 0.4244], ["Pt", "2d", "1/3", "2/3", 0.9343], ["Zn", "1a", 0, 0, 0], ["Zn", "1b", 0, 0, 0.5], ["Zn", "2d", "1/3", "2/3", 0.6634]], "relaxed_in": "r²SCAN", "before_relaxation": {"source": "a calculated one from the Alexandria database", "space_group": "P-3m1", "cell": {"a": 4.447, "c": 11.393}, "sites": [["Zr", "2d", "1/3", "2/3", 0.1753], ["Pt", "2c", 0, 0, 0.2774], ["Pt", "2d", "1/3", "2/3", 0.424], ["Pt", "2d", "1/3", "2/3", 0.9295], ["Zn", "1a", 0, 0, 0], ["Zn", "1b", 0, 0, 0.5], ["Zn", "2d", "1/3", "2/3", 0.6655]]}}, "notes_on_the_results": {"notes": ["No lower state came from starting with parallel or opposed spins."]}, "run_times": {"relaxation_and_ground_state": ["The learned potential PET-MAD, first guess at the structure, which DFT may not use (12 atoms): 13 s on 4 vCPUs (AMD EPYC).", "Our DFT code, r²SCAN single point, 8 runs (12 atoms): from 9 s (54 k-points, spin-polarised) to 39 s (605 k-points) on 4 vCPUs, summing to 2.6 min.", "Our DFT code, r²SCAN single point, 4 runs (24 atoms, spin-polarised, light settings): from 18 s to 59 s (both of those: 128 k-points) on 16 vCPUs (Intel Xeon), summing to 2.8 min.", "Our DFT code, r²SCAN relaxation (12 atoms, 243 k-points, 6 steps): 10 s on 16 vCPUs (Intel Xeon).", "Our DFT code, r²SCAN single point with band energies (12 atoms, 243 k-points, bands at 139 k-points): 13 s on 16 vCPUs (Intel Xeon).", "Our DFT code, r²SCAN single point with density of states (12 atoms, 144 k-points, 1,152-point k-mesh for the density of states): 13 s on 16 vCPUs (Intel Xeon).", "Our DFT code, r²SCAN+SOC single point with density of states (12 atoms, 144 k-points, 1,152-point k-mesh for the density of states): 32 s on 16 vCPUs (Intel Xeon).", "Together these used 74 vCPU-minutes."]}}